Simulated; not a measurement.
{"formula": "Hf3N2", "space_group": "R-3c", "property": "band gap", "method": {"name": "HSE06, without phonons or spin–orbit coupling", "program": "dft", "known_error": "In our tests HSE06 closed several narrow gaps, of up to 0.3 eV, and an optical one of 0.75 eV. A zero can also be false where the real crystal has a lower symmetry."}, "notes": ["The calculation keeps the crystal's symmetry, so it could miss a gap that needs orbitals or charges to order, or atoms to pair."], "values": {"band_gap_eV": 0.0}, "structure": {"cell": {"a": 5.571, "c": 15.437}, "sites": [["Hf", "18e", 0.3265, 0, 0.25], ["N", "12c", 0, 0, 0.1621]], "relaxed_in": "r²SCAN", "starting_structure": "a calculated one from the Alexandria database"}, "ground_state": {"method": "r²SCAN", "program": "dft", "energy_above_hull_meV_per_atom": 54, "band_gap_eV": 0.0, "band_gap_with_spin_orbit_eV": 0.0, "magnetic_order": "none"}, "notes_on_the_results": {"notes": ["The remaining notes are on the crystal's structure and ground state.", "The crystal lies 54 meV per atom above another structure of this formula, one from the Materials Project in space group R-3m."]}, "run_times": {"this_property": ["HSE06 single point with band energies (10 atoms, 100 k-points, bands at 9 k-points): 3.0 min on 16 vCPUs (AMD EPYC)."]}}